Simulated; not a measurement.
{"formula": "Al", "space_group": "Fm-3m", "property": "the elastic constants, and the bulk, shear and Young's moduli", "method": {"name": "small strains, starting from the crystal as relaxed in BLYP", "program": "our DFT code", "run_in": "BLYP", "as_run": ["Our DFT code strained the relaxed crystal, in BLYP."], "in_general": "The cell is strained slightly along each independent direction, its atoms are relaxed, and the elastic constants are read from the stresses, in the ground state's own method and magnetic order. The moduli are Hill's means for a dense polycrystal at 0 K. They say how a perfect crystal gives at first, and nothing of when it yields or breaks. Our DFT code, VASP or ABINIT gives the forces and stresses, and our own scripts fit the constants to them. Outside our DFT code they also relax the atoms, and they correct VASP's stress for its cutoff."}, "notes": ["Our DFT code strained the relaxed crystal, in BLYP."], "structure": {"cell": {"a": 4.113}, "sites": [["Al", "4a", 0, 0, 0]], "relaxed_in": "BLYP", "starting_structure": "a measured one from the Crystallography Open Database"}, "values": {"bulk_modulus_in_GPa": 55, "shear_modulus_in_GPa": 12, "Young's_modulus_in_GPa": 34}, "notes_on_the_results": {"notes": ["Elastic constants in GPa (atoms relaxed under strains of about 2%): C₁₁ = 74.9, C₁₂ = 44.7, C₄₄ = 10.3.", "A polycrystal, by Hill's mean: bulk modulus 54.8 GPa, shear modulus 12.0 GPa, Young's modulus 33.7 GPa, Poisson's ratio 0.40."]}, "run_times": {"this_calculation": ["Our DFT code, BLYP relaxation in a fixed cell for the elastic constants, 2 runs (1 atom, 28×28×28 k-mesh, 1 step): 4 s each on 4 vCPUs (AMD EPYC)."]}}